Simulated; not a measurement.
{"material": "β-Al₀.₇₅Ga₁.₂₅O₃/β-Al₀.₂₅Ga₁.₇₅O₃ on β-Al₀.₇₅Ga₁.₂₅O₃(001)", "family": "junctions of β-Ga₂O₃'s alloys", "design": {"substrate": "beta-Al0.75Ga1.25O3", "face": "001", "first": "beta-Al0.75Ga1.25O3", "second": "beta-Al0.25Ga1.75O3"}, "junction": "β-Al₀.₇₅Ga₁.₂₅O₃/β-Al₀.₂₅Ga₁.₇₅O₃ on β-Al₀.₇₅Ga₁.₂₅O₃(001)", "structure": "β-gallia", "substrate": "β-Al₀.₇₅Ga₁.₂₅O₃", "face": "(001)", "method": {"program": "dft", "version": "0.2.0 for most permittivities and relaxations of superlattices", "settings": "PAW at 520 eV. Each layer is relaxed in r²SCAN as a strained bulk crystal. Its band edges are those of a dielectric-dependent hybrid, which is PBE0 with its share of exact exchange set once to the inverse of the layer's electronic permittivity in r²SCAN. r²SCAN adds the shifts from a finer k-mesh and from spin–orbit coupling. The potentials at the atoms of an r²SCAN superlattice line up the two layers, whose middles are held while the interfaces relax, and the barriers are the mean of its two interfaces'."}, "check_against_measurements": {"summary": "The barrier for electrons was compared with 10 measured junctions of β-(Al,Ga)₂O₃ on β-Ga₂O₃ (Bhuiyan et al., 2020, 2021 and 2023; Wakabayashi et al., 2018), each a valence offset from photoemission plus measured gaps, with up to 52% Al, which was rounded to eighths. Its mean error was 0.07 eV in a value and 0.12 eV in a change between two junctions, but nine of the ten come from one laboratory and are uncertain by 0.15 to 0.2 eV, and four are on (100), which isn't offered here since its calculated value depends by up to 0.2 eV on where the alloy's cell is cut. The barrier for holes, on which the type of alignment rests, failed its check, and the face's effect, alloys with In or more Al, other substrates and the gaps are unchecked.", "properties": {"barrier for electrons": {"bar": "met", "least_change_taken_as_resolved": "0.2 eV"}}, "failed": {"barrier for holes": "an error in a change of 0.133 eV, against a bar of 0.06 and 0.125 for predicting no change"}}, "warnings": "An alloy is one small ordered cell, the interfaces are undoped, and the atoms don't vibrate. Whether a layer could be grown, or would relax its strain, separate or take another structure, is untested.", "definitions": "The barrier for electrons is the second layer's conduction edge less the first's, and that for holes is the first's valence edge less the second's. Of the four methods, the last is the result, and the only one that the check against measurements speaks of. The substrate only sets the lattice in the plane. Strain is positive under tension, against a lattice that in an alloy is interpolated linearly between calculated ones.", "barriers_from_the_first_layer_into_the_second_eV": {"r²SCAN": {"electrons": -0.427, "holes": 0.064}, "HSE06": {"electrons": -0.407, "holes": 0.052}, "dielectric-dependent hybrid": {"electrons": -0.471, "holes": -0.058}, "that hybrid with spin–orbit coupling": {"electrons": -0.471, "holes": -0.058}}, "calculated_alignment": "between straddling and staggered, as one barrier is under 0.1 eV", "layers": [{"material": "β-Al₀.₇₅Ga₁.₂₅O₃", "is_an_ordered_model_of_an_alloy": true, "strains_along_the_cell_vectors_in_the_plane_percent": [0.0, 0.0], "principal_strains_in_the_plane_percent": [-0.0, 0.0], "strain_along_the_growth_percent": -0.12, "mean_bonds_A": {"Al–O": 1.936, "Ga–O": 1.987, "Ga–O in tetrahedra": 1.843}, "electronic_permittivity_r2scan": 3.45, "share_of_exact_exchange": 0.29, "orbitals_of_the_edges_r2scan": {"valence": {"O 2p": 0.98, "Ga 4p": 0.008}, "conduction": {"O 2s": 0.309, "O 2p": 0.052, "Al 3s": 0.131, "Ga 4s": 0.496, "Ga 4p": 0.011}}, "gap_eV": {"r²SCAN": 3.657, "HSE06": 4.79, "dielectric-dependent hybrid": 5.936, "that hybrid with spin–orbit coupling": 5.937}, "structure_before_relaxing_A": {"symbols": ["O", "O", "O", "O", "O", "O", "O", "O", "O", "O", "O", "O", "Al", "Al", "Al", "Ga", "Ga", "Ga", "Ga", "Ga"], "cell": [[12.086, 0.0, 0.0], [0.0, 2.991, 0.0], [-1.378429, 0.0, 5.569971]], "positions": [[1.842563, 0.0, 0.612697], [7.885563, 1.4955, 0.612697], [5.6404, 0.0, 1.431483], [11.6834, 1.4955, 1.431483], [9.392749, 0.0, 2.434077], [3.349749, 1.4955, 2.434077], [1.314823, 0.0, 3.135894], [7.357823, 1.4955, 3.135894], [5.067172, 0.0, 4.138489], [-0.975828, 1.4955, 4.138489], [8.865009, 0.0, 4.957274], [2.822009, 1.4955, 4.957274], [7.543933, 0.0, 1.748971], [1.500933, 1.4955, 1.748971], [3.163638, 0.0, 3.821], [9.206638, 1.4955, 3.821], [10.715682, 0.0, 1.141844], [4.672682, 1.4955, 1.141844], [-0.008111, 0.0, 4.428127], [6.034889, 1.4955, 4.428127]]}, "structure_after_relaxing_A": {"symbols": ["O", "O", "O", "O", "O", "O", "O", "O", "O", "O", "O", "O", "Al", "Al", "Al", "Ga", "Ga", "Ga", "Ga", "Ga"], "cell": [[12.086, 0.0, 0.0], [0.0, 2.991, 0.0], [-1.407807, 0.0, 5.5634]], "positions": [[1.835889, -0.0, 0.670861], [7.821627, 1.4955, 0.634397], [5.668664, 0.0, 1.426288], [11.758487, 1.4955, 1.457143], [9.334858, -0.0, 2.393443], [3.313077, 1.4955, 2.437972], [1.347938, 0.0, 3.127194], [7.315649, 1.4955, 3.090827], [4.972767, -0.0, 4.112704], [-0.989107, 1.4955, 4.137924], [8.827507, -0.0, 4.968665], [2.811166, 1.4955, 4.903993], [7.50264, 0.0, 1.741779], [1.508095, 1.4955, 1.780607], [3.153061, 0.0, 3.79119], [9.191885, 1.4955, 3.804368], [10.735992, 0.0, 1.164483], [4.650844, 1.4955, 1.124134], [0.026478, 0.0, 4.449962], [5.99441, 1.4955, 4.41607]]}}, {"material": "β-Al₀.₂₅Ga₁.₇₅O₃", "is_an_ordered_model_of_an_alloy": true, "strains_along_the_cell_vectors_in_the_plane_percent": [-0.92, -1.06], "principal_strains_in_the_plane_percent": [-1.06, -0.92], "strain_along_the_growth_percent": 0.6, "mean_bonds_A": {"Al–O": 1.934, "Ga–O": 1.985, "Ga–O in tetrahedra": 1.839}, "electronic_permittivity_r2scan": 3.65, "share_of_exact_exchange": 0.274, "orbitals_of_the_edges_r2scan": {"valence": {"O 2p": 0.985, "Ga 3d": 0.007}, "conduction": {"O 2s": 0.317, "O 2p": 0.027, "Al 3s": 0.038, "Ga 4s": 0.602, "Ga 4p": 0.016}}, "gap_eV": {"r²SCAN": 3.295, "HSE06": 4.436, "dielectric-dependent hybrid": 5.407, "that hybrid with spin–orbit coupling": 5.407}, "structure_before_relaxing_A": {"symbols": ["O", "O", "O", "O", "O", "O", "O", "O", "O", "O", "O", "O", "Al", "Ga", "Ga", "Ga", "Ga", "Ga", "Ga", "Ga"], "cell": [[12.086, 0.0, 0.0], [0.0, 2.991, 0.0], [-1.39211, 0.0, 5.650624]], "positions": [[1.841058, 0.0, 0.621569], [7.884058, 1.4955, 0.621569], [5.636884, 0.0, 1.45221], [11.679884, 1.4955, 1.45221], [9.38677, 0.0, 2.469323], [3.34377, 1.4955, 2.469323], [1.30712, 0.0, 3.181301], [7.35012, 1.4955, 3.181301], [5.057006, 0.0, 4.198413], [-0.985994, 1.4955, 4.198413], [8.852832, 0.0, 5.029055], [2.809832, 1.4955, 5.029055], [7.539637, 0.0, 1.774296], [1.496637, 1.4955, 1.774296], [3.154253, 0.0, 3.876328], [9.197253, 1.4955, 3.876328], [10.712877, 0.0, 1.158378], [4.669877, 1.4955, 1.158378], [-0.018987, 0.0, 4.492246], [6.024013, 1.4955, 4.492246]]}, "structure_after_relaxing_A": {"symbols": ["O", "O", "O", "O", "O", "O", "O", "O", "O", "O", "O", "O", "Al", "Ga", "Ga", "Ga", "Ga", "Ga", "Ga", "Ga"], "cell": [[12.086, 0.0, 0.0], [0.0, 2.991, 0.0], [-1.387835, 0.0, 5.650809]], "positions": [[1.85466, 0.0, 0.615514], [7.867719, 1.4955, 0.678822], [5.703225, 0.0, 1.455177], [11.667403, 1.4955, 1.429832], [9.335445, -0.0, 2.438894], [3.36895, 1.4955, 2.47609], [1.312607, -0.0, 3.176757], [7.333702, 1.4955, 3.132539], [5.085658, 0.0, 4.227465], [-1.005068, 1.4955, 4.196901], [8.794591, -0.0, 5.011531], [2.812464, 1.4955, 5.047173], [7.520319, 0.0, 1.791539], [1.484265, 1.4955, 1.780998], [3.199385, 0.0, 3.879684], [9.195247, 1.4955, 3.841605], [10.659248, -0.0, 1.130581], [4.691093, 1.4955, 1.163034], [0.006674, 0.0, 4.498209], [6.094059, 1.4955, 4.535748]]}}], "superlattice": {"thicknesses_A": {"β-Al₀.₂₅Ga₁.₇₅O₃": 14.1, "β-Al₀.₇₅Ga₁.₂₅O₃": 13.9}, "atoms_held": [1, 4, 7, 10, 13, 16, 19, 21, 23, 25, 26, 28, 31, 34, 37, 39, 41, 44, 46, 48, 51, 53, 54, 56, 58, 60, 63, 66, 69, 72, 75, 78, 80, 82, 85, 88, 91, 93, 95, 98], "structure_before_relaxing_A": {"symbols": ["O", "O", "O", "O", "O", "O", "O", "O", "O", "O", "O", "O", "O", "O", "O", "O", "O", "O", "O", "O", "O", "O", "O", "O", "O", "O", "O", "O", "O", "O", "Al", "Al", "Al", "Ga", "Ga", "Ga", "Ga", "Ga", "Ga", "Ga", "Ga", "Ga", "Ga", "Ga", "Ga", "Ga", "Ga", "Ga", "Ga", "Ga", "O", "O", "O", "O", "O", "O", "O", "O", "O", "O", "O", "O", "O", "O", "O", "O", "O", "O", "O", "O", "O", "O", "O", "O", "O", "O", "O", "O", "O", "O", "Al", "Al", "Al", "Al", "Al", "Al", "Al", "Ga", "Ga", "Ga", "Ga", "Ga", "Ga", "Ga", "Ga", "Ga", "Ga", "Ga", "Ga", "Ga"], "cell": [[12.086, 0.0, 0.0], [0.0, 2.991, 0.0], [5.096895, 0.0, 28.035522]], "positions": [[1.85466, 0.0, 0.615514], [12.552825, 0.0, 6.266323], [11.16499, 0.0, 11.917132], [7.867719, 1.4955, 0.678822], [6.479884, 1.4955, 6.329631], [5.092049, 1.4955, 11.98044], [5.703225, 0.0, 1.455177], [4.31539, 0.0, 7.105986], [2.927555, 0.0, 12.756795], [11.667403, 1.4955, 1.429832], [10.279568, 1.4955, 7.080641], [8.891733, 1.4955, 12.73145], [9.335445, 0.0, 2.438894], [7.94761, 0.0, 8.089703], [6.559775, 0.0, 13.740512], [3.36895, 1.4955, 2.47609], [1.981115, 1.4955, 8.126899], [12.67928, 1.4955, 13.777708], [1.312607, 0.0, 3.176757], [12.010772, 0.0, 8.827566], [7.333702, 1.4955, 3.132539], [5.945867, 1.4955, 8.783348], [5.085658, 0.0, 4.227465], [3.697823, 0.0, 9.878274], [11.080932, 1.4955, 4.196901], [9.693097, 1.4955, 9.84771], [8.794591, 0.0, 5.011531], [7.406756, 0.0, 10.66234], [2.812464, 1.4955, 5.047173], [13.510629, 1.4955, 10.697982], [7.520319, 0.0, 1.791539], [6.132484, 0.0, 7.442348], [4.744649, 0.0, 13.093157], [1.484265, 1.4955, 1.780998], [12.18243, 1.4955, 7.431807], [10.794595, 1.4955, 13.082616], [3.199385, 0.0, 3.879684], [1.81155, 0.0, 9.530493], [9.195247, 1.4955, 3.841605], [7.807412, 1.4955, 9.492414], [10.659248, 0.0, 1.130581], [9.271413, 0.0, 6.78139], [7.883578, 0.0, 12.432199], [4.691093, 1.4955, 1.163034], [3.303258, 1.4955, 6.813843], [14.001423, 1.4955, 12.464652], [12.092674, 0.0, 4.498209], [10.704839, 0.0, 10.149018], [6.094059, 1.4955, 4.535748], [4.706224, 1.4955, 10.186557], [9.748398, 0.0, 17.579583], [8.340591, 0.0, 23.142983], [3.648136, 1.4955, 17.543119], [14.326329, 1.4955, 23.106519], [13.581173, 0.0, 18.33501], [12.173366, 0.0, 23.89841], [7.584996, 1.4955, 18.365865], [6.177189, 1.4955, 23.929265], [5.161367, 0.0, 19.302165], [15.83956, 0.0, 24.865565], [11.225586, 1.4955, 19.346694], [9.817779, 1.4955, 24.910094], [10.668254, 0.0, 14.472516], [9.260447, 0.0, 20.035916], [7.85264, 0.0, 25.599316], [4.549965, 1.4955, 14.436149], [15.228158, 1.4955, 19.999549], [13.820351, 1.4955, 25.562949], [14.293083, 0.0, 15.458026], [12.885276, 0.0, 21.021426], [11.477469, 0.0, 26.584826], [8.331209, 1.4955, 15.483246], [6.923402, 1.4955, 21.046646], [5.515595, 1.4955, 26.610046], [6.061823, 0.0, 16.313987], [4.654016, 0.0, 21.877387], [15.332209, 0.0, 27.440787], [12.131482, 1.4955, 16.249315], [10.723675, 1.4955, 21.812715], [9.315868, 1.4955, 27.376115], [15.415149, 0.0, 18.650501], [14.007342, 0.0, 24.213901], [9.420604, 1.4955, 18.689329], [8.012797, 1.4955, 24.252729], [12.473377, 0.0, 15.136512], [11.06557, 0.0, 20.699912], [9.657763, 0.0, 26.263312], [6.426201, 1.4955, 15.14969], [5.018394, 1.4955, 20.71309], [15.696587, 1.4955, 26.27649], [6.562501, 0.0, 18.073205], [5.154694, 0.0, 23.636605], [12.563353, 1.4955, 18.032856], [11.155546, 1.4955, 23.596256], [9.346794, 0.0, 15.795284], [7.938987, 0.0, 21.358684], [6.53118, 0.0, 26.922084], [3.228726, 1.4955, 15.761392], [13.906919, 1.4955, 21.324792], [12.499112, 1.4955, 26.888192]]}, "structure_after_relaxing_A": {"symbols": ["O", "O", "O", "O", "O", "O", "O", "O", "O", "O", "O", "O", "O", "O", "O", "O", "O", "O", "O", "O", "O", "O", "O", "O", "O", "O", "O", "O", "O", "O", "Al", "Al", "Al", "Ga", "Ga", "Ga", "Ga", "Ga", "Ga", "Ga", "Ga", "Ga", "Ga", "Ga", "Ga", "Ga", "Ga", "Ga", "Ga", "Ga", "O", "O", "O", "O", "O", "O", "O", "O", "O", "O", "O", "O", "O", "O", "O", "O", "O", "O", "O", "O", "O", "O", "O", "O", "O", "O", "O", "O", "O", "O", "Al", "Al", "Al", "Al", "Al", "Al", "Al", "Ga", "Ga", "Ga", "Ga", "Ga", "Ga", "Ga", "Ga", "Ga", "Ga", "Ga", "Ga", "Ga"], "cell": [[12.086, 0.0, 0.0], [0.0, 2.991, 0.0], [5.096895, 0.0, 28.035522]], "positions": [[1.882887, 0.0, 0.62771], [12.552825, 0.0, 6.266323], [11.168474, 0.0, 11.917911], [7.836234, 1.4955, 0.663734], [6.479884, 1.4955, 6.329631], [5.091841, 1.4955, 11.976243], [5.68653, 0.0, 1.452518], [4.31539, 0.0, 7.105986], [2.92252, 0.0, 12.745794], [11.682797, 1.4955, 1.448126], [10.279568, 1.4955, 7.080641], [8.898718, 1.4955, 12.731638], [9.326844, 0.0, 2.434451], [7.94761, 0.0, 8.089703], [6.554601, 0.0, 13.735161], [3.37561, 1.4955, 2.476058], [1.981115, 1.4955, 8.126899], [12.676608, 1.4955, 13.796328], [1.31741, 0.0, 3.183053], [12.010772, 0.0, 8.827566], [7.329739, 1.4955, 3.128286], [5.945867, 1.4955, 8.783348], [5.087232, 0.0, 4.232425], [3.697823, 0.0, 9.878274], [11.077904, 1.4955, 4.195659], [9.693097, 1.4955, 9.84771], [8.794591, 0.0, 5.011531], [7.410098, 0.0, 10.663945], [2.812464, 1.4955, 5.047173], [13.506057, 1.4955, 10.697493], [7.504867, 0.0, 1.783031], [6.132484, 0.0, 7.442348], [4.741827, 0.0, 13.084528], [1.497006, 1.4955, 1.791927], [12.18243, 1.4955, 7.431807], [10.799658, 1.4955, 13.082953], [3.205685, 0.0, 3.880294], [1.81155, 0.0, 9.530493], [9.188858, 1.4955, 3.840576], [7.807412, 1.4955, 9.492414], [10.674134, 0.0, 1.156214], [9.271413, 0.0, 6.78139], [7.886163, 0.0, 12.43411], [4.67798, 1.4955, 1.136115], [3.303258, 1.4955, 6.813843], [13.987735, 1.4955, 12.467428], [12.092674, 0.0, 4.498209], [10.705327, 0.0, 10.148805], [6.094059, 1.4955, 4.535748], [4.704814, 1.4955, 10.183905], [9.744278, 0.0, 17.578923], [8.340591, 0.0, 23.142983], [3.652317, 1.4955, 17.545422], [14.326329, 1.4955, 23.106519], [13.581173, 0.0, 18.33501], [12.171061, 0.0, 23.896357], [7.584996, 1.4955, 18.365865], [6.178707, 1.4955, 23.935051], [5.161367, 0.0, 19.302165], [15.837017, 0.0, 24.862328], [11.225586, 1.4955, 19.346694], [9.822707, 1.4955, 24.915352], [10.66804, 0.0, 14.491791], [9.260447, 0.0, 20.035916], [7.859482, 0.0, 25.599516], [4.545908, 1.4955, 14.429986], [15.228158, 1.4955, 19.999549], [13.813297, 1.4955, 25.559726], [14.303578, 0.0, 15.460639], [12.885276, 0.0, 21.021426], [11.493064, 0.0, 26.599316], [8.327903, 1.4955, 15.469198], [6.923402, 1.4955, 21.046646], [5.500026, 1.4955, 26.610301], [6.063719, 0.0, 16.309858], [4.654016, 0.0, 21.877387], [15.298002, 0.0, 27.426667], [12.138385, 1.4955, 16.250157], [10.723675, 1.4955, 21.812715], [9.340761, 1.4955, 27.386803], [15.415149, 0.0, 18.650501], [14.001792, 0.0, 24.213315], [9.420604, 1.4955, 18.689329], [8.019285, 1.4955, 24.253282], [12.483691, 0.0, 15.137683], [11.06557, 0.0, 20.699912], [9.670893, 0.0, 26.274664], [6.424834, 1.4955, 15.141535], [5.018394, 1.4955, 20.71309], [15.683043, 1.4955, 26.269169], [6.561208, 0.0, 18.070848], [5.154694, 0.0, 23.636605], [12.564182, 1.4955, 18.032976], [11.155546, 1.4955, 23.596256], [9.334618, 0.0, 15.796785], [7.938987, 0.0, 21.358684], [6.520429, 0.0, 26.896127], [3.234863, 1.4955, 15.763365], [13.906919, 1.4955, 21.324792], [12.513654, 1.4955, 26.91203]]}}, "run_times": ["r²SCAN relaxation of a strained layer in the DFT code, 2 runs (20 atoms): 31 to 56 s each on 16 vCPUs (AMD EPYC).", "r²SCAN bands and permittivity of a strained layer in the DFT code, 2 runs (20 atoms): 77 to 128 s each on 16 vCPUs (AMD EPYC).", "r²SCAN, HSE06, dielectric-dependent hybrid and spin–orbit levels of a strained layer in the DFT code, 2 runs (20 atoms): 73 to 105 s each on 16 vCPUs (AMD EPYC, Intel Xeon).", "r²SCAN relaxation of the superlattice (100 atoms): 93 s on 16 vCPUs (AMD EPYC)."]}